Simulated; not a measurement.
{"material": "amorphous Sn₅₄Zr₂₉Zn₁₀Ga₇ oxide", "family": "amorphous oxide semiconductors", "design": {"base": "Sn", "second": "Zr", "second_percent": 29, "third": "Zn", "third_percent": 10, "fourth": "Ga", "fourth_percent": 7}, "nominal_atomic_percent": {"Ga": 2.44, "O": 65.1, "Sn": 18.85, "Zn": 3.49, "Zr": 10.12}, "method": "One cell of this glass, which learned potentials quenched from the melt and DFT then relaxed. One cell's values scatter about the glass's. Springs kept the hot anions from pairing. So fast a quench leaves more disorder than a real glass has, and the composition may really crystallise or unmix. VASP then calculated the cells in r²SCAN+rVV10 at one k-point, without spin. A cell counts as relaxed if no force is over 0.15 eV/Å. A learned potential proposes how the ions follow a strain or a field, and directions in which it slides are pinned. That can leave one cell's modulus a fifth too high. The moduli are Voigt's averages, an upper bound. Neighbours are counted within 1.32 times the cation's usual distance to its three nearest anions, and their means are over the cations. The mean bond length averages each kind of bond's median. The formation energy is from the elements' crystals and molecules, whose runs had their own cutoff and k-meshes, with no correction. The electrons' responses are plain r²SCAN's. ε∞ is from our DFT code, by perturbation theory on a 3×3×3 mesh, with the cells as VASP had relaxed them. The ions' part of κ is VASP's, with Born charges from a finite field at one k-point. The spectrum is VASP's, of independent electrons on a 3×3×3 mesh, with the empty bands raised by HSE06's shift. Tauc's line is fitted where α is 30,000 to 200,000 per cm, and no gap is given where it ends well below the cells' lowest transitions. The index is at 633 nm, from our DFT code's ε∞, with that spectrum's dispersion.", "check_against_measurements": {"summary": "Against measurements on dense films and bulk glasses of oxides and oxynitrides, this method's mean error, and its root-mean-square error in a change, were: density 1% low and 5% (45 cases); Young's modulus 18% low and 21% (29 cases); index 1% high and 3% (34 cases); dielectric constant κ 3% low and 37% (76 cases); Tauc gap 13% low and 23% (31 cases, and 1 with no value). Over amorphous materials of all sorts, they were 1% high and 2% for 50 bond lengths, and 1% high and 13% for 53 coordination numbers. No formation energy or thermal conductivity was compared. Those cases had ε∞ from VASP's finite field at one k-point, so the index and κ with our DFT code's ε∞ haven't been compared with measurements.", "properties": {"density": {"bar": "met", "least_change_taken_as_resolved": "12%"}, "Young's modulus": {"bar": "missed, with an error in a change of 21% (23% among films), against a bar of 11% and 64% for predicting no change", "least_change_taken_as_resolved": "26%"}, "refractive index": {"bar": "missed, with an error in a change of 4.1% among films, against a bar of 3.5% and 19% for predicting no change", "least_change_taken_as_resolved": "7%"}, "dielectric constant κ": {"bar": "missed, with an error in a change of 37% (45% among films), against a bar of 15% and 90% for predicting no change", "least_change_taken_as_resolved": "57%"}, "mean bond length": {"bar": "missed, with an error in a change of 2.7% among films, against a bar of 2% and 22% for predicting no change", "least_change_taken_as_resolved": "4%"}, "mean coordination number": {"bar": "missed, with an error in a change of 13% (15% among films), against a bar of 10% and 69% for predicting no change", "least_change_taken_as_resolved": "17%"}}}, "atoms_in_the_cell": {"Ga": 4, "O": 65, "Sn": 18, "Zn": 3, "Zr": 10}, "density_g_per_cm3": 5.986, "youngs_modulus_gpa": 133.464, "mean_coordination": 5.686, "mean_bond_length_angstrom": 2.063, "formation_energy_ev_per_atom": -2.325, "static_dielectric_constant": 16.117, "refractive_index": 2.092, "bulk_modulus_gpa": 113.143, "shear_modulus_gpa": 51.198, "electronic_dielectric_constant": 4.225, "hse06_gap_between_levels_at_gamma_ev": 3.376, "failures": [], "structure_from_the_learned_potential": {"cubic_cell_side_angstrom": 10.838, "positions_angstrom": {"Ga": [[2.648, 3.096, 7.285], [7.755, 6.164, 9.058], [10.728, 1.254, 7.588], [2.719, 7.96, 0.702]], "O": [[10.791, 5.356, 4.317], [4.334, 2.785, 2.163], [2.944, 6.546, 1.894], [4.989, 3.561, 10.617], [3.361, 5.841, 7.954], [7.096, 4.203, 8.392], [8.979, 8.829, 3.305], [2.375, 1.238, 3.221], [2.238, 7.011, 4.815], [8.253, 6.278, 7.288], [6.183, 8.134, 2.556], [9.277, 0.886, 6.378], [9.893, 2.774, 8.6], [4.502, 3.141, 7.721], [1.816, 2.711, 0.773], [10.443, 7.691, 5.433], [0.938, 10.683, 6.61], [0.821, 0.936, 9.246], [2.387, 4.446, 5.918], [9.283, 3.903, 6.04], [7.888, 7.651, 0.517], [1.988, 4.234, 2.737], [8.565, 9.092, 6.586], [5.604, 5.469, 6.886], [7.136, 3.147, 5.09], [9.406, 10.44, 8.997], [5.443, 5.497, 1.75], [4.823, 4.802, 4.338], [6.374, 9.944, 4.922], [4.461, 8.405, 0.118], [2.13, 9.481, 1.619], [6.903, 1.457, 7.664], [0.316, 5.873, 7.616], [10.37, 9.069, 0.362], [6.852, 9.585, 9.208], [9.114, 5.864, 2.068], [8.449, 0.625, 3.745], [10.659, 0.669, 1.861], [0.254, 7.41, 2.398], [9.19, 7.565, 9.293], [4.684, 0.704, 10.239], [3.307, 8.166, 6.758], [6.885, 2.443, 2.312], [6.049, 6.447, 9.613], [5.028, 7.395, 4.963], [8.594, 5.132, 10.325], [3.073, 9.939, 4.765], [7.69, 6.049, 4.576], [5.33, 0.098, 2.081], [0.418, 5.082, 10.567], [7.371, 1.826, 10.694], [7.993, 10.494, 1.218], [0.842, 2.679, 6.883], [4.994, 1.499, 4.806], [0.616, 8.527, 7.802], [9.618, 2.98, 2.914], [0.533, 9.923, 4.244], [9.741, 2.718, 0.314], [3.086, 1.425, 6.581], [5.026, 10.341, 7.343], [0.372, 2.133, 4.551], [1.404, 7.556, 10.261], [2.702, 9.722, 9.321], [3.466, 5.566, 10.388], [2.04, 3.752, 8.942]], "Sn": [[0.599, 2.86, 10.055], [5.563, 3.041, 3.756], [0.157, 9.548, 2.294], [7.384, 4.823, 6.221], [9.358, 6.843, 3.787], [1.859, 0.819, 5.097], [9.766, 7.556, 7.327], [8.444, 9.355, 10.457], [1.761, 5.815, 9.197], [7.869, 10.601, 7.643], [5.135, 1.496, 6.759], [9.071, 2.277, 4.785], [8.302, 3.224, 9.662], [5.538, 1.836, 0.788], [4.713, 9.192, 5.67], [1.539, 6.078, 3.252], [0.861, 2.444, 2.547], [0.363, 4.484, 6.117]], "Zn": [[3.471, 10.668, 2.506], [9.446, 9.982, 4.982], [5.961, 6.358, 3.627]], "Zr": [[8.71, 1.592, 1.658], [1.52, 8.705, 5.864], [3.848, 6.044, 5.962], [0.795, 9.681, 9.451], [6.926, 9.926, 3.012], [4.654, 9.866, 9.4], [3.619, 4.507, 1.261], [4.922, 4.79, 8.924], [5.942, 7.132, 0.78], [9.896, 6.501, 0.441]]}}, "structure_relaxed_by_dft": {"cubic_cell_side_angstrom": 10.818, "positions_angstrom": {"Ga": [[2.652, 3.079, 7.28], [7.75, 6.172, 9.048], [10.679, 1.236, 7.595], [2.72, 7.95, 0.713]], "O": [[10.766, 5.336, 4.311], [4.312, 2.77, 2.154], [2.941, 6.528, 1.904], [4.952, 3.55, 10.597], [3.351, 5.861, 7.938], [7.07, 4.191, 8.368], [8.976, 8.819, 3.287], [2.365, 1.253, 3.236], [2.23, 6.997, 4.813], [8.243, 6.27, 7.271], [6.18, 8.124, 2.547], [9.245, 0.877, 6.347], [9.874, 2.781, 8.571], [4.511, 3.145, 7.697], [1.815, 2.723, 0.775], [10.426, 7.672, 5.407], [0.929, 10.66, 6.626], [0.813, 0.935, 9.26], [2.387, 4.424, 5.902], [9.258, 3.892, 6.034], [7.879, 7.637, 0.51], [1.98, 4.226, 2.741], [8.561, 9.055, 6.573], [5.594, 5.481, 6.879], [7.108, 3.135, 5.082], [9.38, 10.433, 8.953], [5.439, 5.475, 1.758], [4.798, 4.776, 4.345], [6.409, 9.914, 4.934], [4.459, 8.393, 0.12], [2.121, 9.464, 1.639], [6.907, 1.463, 7.658], [0.314, 5.842, 7.597], [10.343, 9.061, 0.363], [6.839, 9.544, 9.178], [9.073, 5.845, 2.068], [8.43, 0.626, 3.721], [10.643, 0.677, 1.869], [0.248, 7.389, 2.382], [9.195, 7.561, 9.274], [4.687, 0.691, 10.19], [3.317, 8.185, 6.749], [6.862, 2.438, 2.297], [6.037, 6.437, 9.6], [5.002, 7.382, 4.928], [8.574, 5.12, 10.316], [3.081, 9.931, 4.725], [7.668, 6.034, 4.578], [5.312, 0.09, 2.086], [0.416, 5.081, 10.544], [7.351, 1.825, 10.664], [7.978, 10.477, 1.206], [0.85, 2.649, 6.884], [4.996, 1.474, 4.789], [0.642, 8.484, 7.781], [9.588, 2.988, 2.904], [0.536, 9.914, 4.249], [9.726, 2.71, 0.301], [3.098, 1.399, 6.581], [5.062, 10.318, 7.314], [0.359, 2.152, 4.559], [1.389, 7.555, 10.257], [2.695, 9.706, 9.298], [3.466, 5.582, 10.374], [2.049, 3.76, 8.93]], "Sn": [[0.606, 2.865, 10.033], [5.544, 3.027, 3.74], [0.147, 9.537, 2.296], [7.368, 4.809, 6.219], [9.332, 6.825, 3.782], [1.84, 0.829, 5.108], [9.764, 7.527, 7.307], [8.428, 9.345, 10.428], [1.754, 5.824, 9.179], [7.829, 10.562, 7.601], [5.142, 1.498, 6.743], [9.042, 2.275, 4.772], [8.284, 3.224, 9.634], [5.513, 1.825, 0.77], [4.72, 9.182, 5.64], [1.527, 6.07, 3.253], [0.855, 2.443, 2.549], [0.363, 4.447, 6.101]], "Zn": [[3.463, 10.627, 2.58], [9.427, 9.968, 4.976], [5.952, 6.337, 3.607]], "Zr": [[8.685, 1.603, 1.641], [1.527, 8.692, 5.85], [3.842, 6.026, 5.941], [0.789, 9.665, 9.427], [6.92, 9.923, 3.0], [4.644, 9.822, 9.36], [3.597, 4.493, 1.267], [4.908, 4.793, 8.911], [5.93, 7.114, 0.785], [9.884, 6.506, 0.452]]}}, "run_times": ["r²SCAN response to a field in our DFT code, 4 runs (98 to 100 atoms): 26 to 35 s each on one H100."]}